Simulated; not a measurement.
{"formula": "SiC", "space_group": "P6_3mc", "property": "point defect", "of": {"defect": "B on Si's site", "site": ["Si", "2b", "1/3", "2/3", 0.2501]}, "method": {"name": "DD-RSH-CAM supercell at one k-point, with the atoms relaxed from where r²SCAN left them after a search in PBEsol, and corrected for its size, with r²SCAN's changes of energy in a larger supercell of 184 atoms", "program": "VASP 6.6.1, with our DFT code for the band gap and the permittivities, and pydefect 0.10.1 for the correction", "known_error": "Four deep acceptors' levels were 0.4 to 1.2 eV deeper than measured; those tests had no larger supercell and no relaxation in the hybrid."}, "notes": ["An element's sites are numbered in the order in which the structure lists them.", "The remaining notes are on the crystal's structure and ground state.", "A crystal with this formula and space group has been made, but this one began from another, predicted structure, and needn't have the same arrangement of atoms.", "The gap in r²SCAN is typically 20 to 30% too narrow, by our tests."], "caution": "Some of these results are doubtful; see the notes after them.", "values": {"stable_charges": null, "transition_levels": null}, "structure": {"cell": {"a": 3.078, "c": 10.076}, "sites": [["Si", "2a", 0, 0, 0], ["Si", "2b", "1/3", "2/3", 0.2501], ["C", "2a", 0, 0, 0.1874], ["C", "2b", "1/3", "2/3", 0.4381]], "relaxed_in": "r²SCAN", "starting_structure": "a calculated one from the Alexandria database"}, "ground_state": {"method": "r²SCAN", "program": "our DFT code", "energy_above_hull_meV_per_atom": 0, "magnetic_order": "none"}, "notes_on_the_results": {"notes": ["Charges from +1 to −1 were calculated, in a supercell of 96 atoms whose images lie 10.1 Å apart. There, at one mean-value k-point, away from Γ, VASP relaxed 17 defect structures with PBEsol, and then, with r²SCAN, the best at each charge that the defect held. A relaxation stops, often at its first step in the second functional, once it is predicted to gain under 4 meV more in the first or 8 meV in the second, and that gain is counted. One that runs out of steps may have up to 50 meV left. The size correction (after Kumagai and Oba) uses a static permittivity of 9.8 to 10.4 by axis. Each of two sites of Si had its own search through the charges. The numbers here are for the site Si2, on which the defect costs least in r²SCAN, to within 0.05 eV, at a charge of −1.", "VASP then relaxed the perfect cell and three of the defect's structures in DD-RSH-CAM, on the same lattice. The perfect cell's atoms hardly moved. The valence-band top is the perfect cell's highest level, moved by r²SCAN's step from its k-point to the true top, and the gap of 3.4 eV is DD-RSH-CAM's by our DFT code. DD-RSH-CAM's share of exact exchange falls from 100% at short range to 15% at long range, which is the inverse of the crystal's electronic permittivity, and is half way between at 0.3 Å.", "With r²SCAN, VASP also relaxed the states that are stable or nearly so in a larger supercell, of 184 atoms whose images lie 13.0 Å apart, and corrected them likewise. That changed their energies by −0.02 eV at −1. DD-RSH-CAM wasn't run in that cell, and its energies at those charges are given the same changes.", "Its levels in DD-RSH-CAM aren't settled, since at a charge of +1 and 0 a carrier has a wide orbital, which in so small a cell gains up to 0.3 eV too much by exchange with itself.", "Counting from the valence-band top, the study from r²SCAN's energies, in HSE06's gap of 3.1 eV, has (0/−1) shallow, about 0.15 eV from the valence-band top by a hydrogen-like model.", "These further numbers aren't settled. By DD-RSH-CAM's own states, at +1, 0 and −1, (+1/0) lies 0.15 eV above the valence-band top, and (0/−1) lies 0.48 eV above the valence-band top. The energy of so spread a hole depends on the cell. At its one k-point, the perfect crystal's highest filled level lies 0.13 eV below the valence-band top, and the hole gains up to 0.27 eV by exchange with itself.", "The remaining notes are on the crystal's structure and ground state.", "Another structure of this formula is level with the crystal within the error of its estimate. The estimate rests on a stored DFT result in VASP's r²SCAN, shifted by a fit to the scale of our DFT code's r²SCAN. Only the shift depends on a structure that a learned potential relaxed."]}, "run_times": {"this_property": ["Our DFT code, r²SCAN DFPT permittivity and Born charges with their ground state (8 atoms, 192 k-points, 192-point k-mesh for the density and further k-points of its own for the field's response): 10 s on 4 vCPUs (AMD EPYC).", "Our DFT code, RPA@r²SCAN dielectric matrix at one q-point with its ground state (8 atoms, 9 k-points, 742 empty bands, 150 eV screening cutoff): 9 s on 4 vCPUs (AMD EPYC).", "Our DFT code, DD-RSH-CAM single point (8 atoms, 192 k-points): 10 s on 16 vCPUs (AMD EPYC).", "Our DFT code, DD-RSH-CAM's screened stand-in single point with band energies (8 atoms, 192 k-points, bands at 2 k-points): 21 s on 16 vCPUs (AMD EPYC).", "Our DFT code, r²SCAN single point (8 atoms, 192 k-points): 10 s on 4 vCPUs (Intel Xeon).", "Our DFT code, HSE06 single point with band energies (8 atoms, 192 k-points, bands at 2 k-points): 10 s on 16 vCPUs (Intel Xeon).", "Our DFT code, r²SCAN single point with band energies (8 atoms, 300 k-points, bands at 4 k-points): 7 s on 4 vCPUs (Intel Xeon).", "Our DFT code, r²SCAN DFPT Γ-point phonons, permittivity and Born charges with their ground state (8 atoms, 192 k-points, 192-point k-mesh for the density and further k-points of its own for the field's response): 13 s on 16 vCPUs (Intel Xeon).", "pydefect, finite-size charge corrections, 19 runs: 2 to 4 s each on 4 vCPUs (AMD EPYC), summing to 47 s.", "Its runs, timed or not, include those on the perfect crystal, and the semilocal search for the defect's structures."]}}